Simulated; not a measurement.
{"formula": "C13H19BO3", "space_group": "P-1", "property": "electric field gradients and quadrupole couplings", "method": {"name": "r²SCAN+rVV10", "program": "dft", "known_error": "In our tests on 74 crystals, 83 quadrupole couplings of various elements lay typically 10% from the measured ones, and within 25% four times in five, though small ones can be far off."}, "notes": ["The gradients are for atoms at rest. Vzz is the tensor's principal value of largest size. A coupling is the size of eQVzz/h, for the isotope's tabulated quadrupole moment Q (Stone, IAEA, INDC(NDS)-0833, 2021). A site's number counts its element's sites in the structure's order.", "Our tests had no ²H. Where water or a CH₃, NH₃ or NH₄ group turns, a measured coupling is an average, and can be far smaller.", "The remaining notes are on the crystal's structure and ground state.", "In a crystal of molecules, the gap in r²SCAN+rVV10 was typically 35 to 45% narrower than by G₀W₀ in our tests."], "caution": "Some of these results are doubtful; see the notes after them.", "values": {"sites": {"C1": {"Vzz_1e21_V_per_m2": 3.23, "asymmetry": 0.37}, "C2": {"Vzz_1e21_V_per_m2": 3.0, "asymmetry": 0.54}, "C3": {"Vzz_1e21_V_per_m2": -0.75, "asymmetry": 0.49}, "C4": {"Vzz_1e21_V_per_m2": 0.4, "asymmetry": 0.23}, "C5": {"Vzz_1e21_V_per_m2": -0.36, "asymmetry": 0.49}, "C6": {"Vzz_1e21_V_per_m2": 2.2, "asymmetry": 0.09}, "C7": {"Vzz_1e21_V_per_m2": 4.48, "asymmetry": 0.16}, "C8": {"Vzz_1e21_V_per_m2": 3.35, "asymmetry": 0.18}, "C9": {"Vzz_1e21_V_per_m2": -0.57, "asymmetry": 0.58}, "C10": {"Vzz_1e21_V_per_m2": 3.86, "asymmetry": 0.14}, "C11": {"Vzz_1e21_V_per_m2": 2.97, "asymmetry": 0.34}, "C12": {"Vzz_1e21_V_per_m2": 2.18, "asymmetry": 0.32}, "C13": {"Vzz_1e21_V_per_m2": 3.41, "asymmetry": 0.13}, "H1": {"Vzz_1e21_V_per_m2": 2.82, "asymmetry": 0.02, "isotope": "2H", "quadrupole_coupling_size_MHz": 0.195, "highest_NQR_line_MHz": 0.147}, "H2": {"Vzz_1e21_V_per_m2": 2.75, "asymmetry": 0.02, "isotope": "2H", "quadrupole_coupling_size_MHz": 0.19, "highest_NQR_line_MHz": 0.144}, "H3": {"Vzz_1e21_V_per_m2": 2.72, "asymmetry": 0.02, "isotope": "2H", "quadrupole_coupling_size_MHz": 0.188, "highest_NQR_line_MHz": 0.142}, "H4": {"Vzz_1e21_V_per_m2": 2.7, "asymmetry": 0.03, "isotope": "2H", "quadrupole_coupling_size_MHz": 0.186, "highest_NQR_line_MHz": 0.141}, "H5": {"Vzz_1e21_V_per_m2": 2.74, "asymmetry": 0.02, "isotope": "2H", "quadrupole_coupling_size_MHz": 0.189, "highest_NQR_line_MHz": 0.143}, "H6": {"Vzz_1e21_V_per_m2": 2.64, "asymmetry": 0.08, "isotope": "2H", "quadrupole_coupling_size_MHz": 0.183, "highest_NQR_line_MHz": 0.141}, "H7": {"Vzz_1e21_V_per_m2": 2.7, "asymmetry": 0.09, "isotope": "2H", "quadrupole_coupling_size_MHz": 0.187, "highest_NQR_line_MHz": 0.144}, "H8": {"Vzz_1e21_V_per_m2": 2.9, "asymmetry": 0.06, "isotope": "2H", "quadrupole_coupling_size_MHz": 0.2, "highest_NQR_line_MHz": 0.153}, "H9": {"Vzz_1e21_V_per_m2": 2.73, "asymmetry": 0.02, "isotope": "2H", "quadrupole_coupling_size_MHz": 0.188, "highest_NQR_line_MHz": 0.142}, "H10": {"Vzz_1e21_V_per_m2": 2.81, "asymmetry": 0.02, "isotope": "2H", "quadrupole_coupling_size_MHz": 0.194, "highest_NQR_line_MHz": 0.147}, "H11": {"Vzz_1e21_V_per_m2": 2.74, "asymmetry": 0.02, "isotope": "2H", "quadrupole_coupling_size_MHz": 0.19, "highest_NQR_line_MHz": 0.143}, "H12": {"Vzz_1e21_V_per_m2": 2.57, "asymmetry": 0.08, "isotope": "2H", "quadrupole_coupling_size_MHz": 0.177, "highest_NQR_line_MHz": 0.137}, "H13": {"Vzz_1e21_V_per_m2": 2.78, "asymmetry": 0.07, "isotope": "2H", "quadrupole_coupling_size_MHz": 0.192, "highest_NQR_line_MHz": 0.148}, "H14": {"Vzz_1e21_V_per_m2": 2.64, "asymmetry": 0.08, "isotope": "2H", "quadrupole_coupling_size_MHz": 0.182, "highest_NQR_line_MHz": 0.14}, "H15": {"Vzz_1e21_V_per_m2": 2.66, "asymmetry": 0.08, "isotope": "2H", "quadrupole_coupling_size_MHz": 0.184, "highest_NQR_line_MHz": 0.142}, "H16": {"Vzz_1e21_V_per_m2": 3.3, "asymmetry": 0.09, "isotope": "2H", "quadrupole_coupling_size_MHz": 0.228, "highest_NQR_line_MHz": 0.176}, "H17": {"Vzz_1e21_V_per_m2": 2.73, "asymmetry": 0.04, "isotope": "2H", "quadrupole_coupling_size_MHz": 0.189, "highest_NQR_line_MHz": 0.143}, "H18": {"Vzz_1e21_V_per_m2": 2.84, "asymmetry": 0.09, "isotope": "2H", "quadrupole_coupling_size_MHz": 0.197, "highest_NQR_line_MHz": 0.152}, "H19": {"Vzz_1e21_V_per_m2": 2.54, "asymmetry": 0.08, "isotope": "2H", "quadrupole_coupling_size_MHz": 0.175, "highest_NQR_line_MHz": 0.135}, "B": {"Vzz_1e21_V_per_m2": 2.82, "asymmetry": 0.56, "Vzz_axis": "at 89° to its shortest bond (to O)", "isotope": "11B", "quadrupole_coupling_size_MHz": 2.76, "highest_NQR_line_MHz": 1.45}, "O1": {"Vzz_1e21_V_per_m2": 10.2, "asymmetry": 0.19, "isotope": "17O", "quadrupole_coupling_size_MHz": 6.33, "highest_NQR_line_MHz": 1.88}, "O2": {"Vzz_1e21_V_per_m2": 13.9, "asymmetry": 0.37, "isotope": "17O", "quadrupole_coupling_size_MHz": 8.62, "highest_NQR_line_MHz": 2.52}, "O3": {"Vzz_1e21_V_per_m2": -19.0, "asymmetry": 0.9, "isotope": "17O", "quadrupole_coupling_size_MHz": 11.8, "highest_NQR_line_MHz": 3.16}}}, "structure": {"cell": {"a": 5.143, "b": 10.024, "c": 11.97, "alpha": 99.18, "beta": 95.3, "gamma": 96.73}, "sites": [["C", "2i", 0.0197, 0.2674, 0.0952], ["C", "2i", 0.0468, 0.4016, 0.1538], ["C", "2i", 0.075, 0.6315, 0.3754], ["C", "2i", 0.0822, 0.1801, 0.4899], ["C", "2i", 0.1404, 0.7755, 0.4436], ["C", "2i", 0.1857, 0.1752, 0.1235], ["C", "2i", 0.206, 0.7584, 0.9973], ["C", "2i", 0.251, 0.4473, 0.2426], ["C", "2i", 0.2949, 0.5922, 0.3041], ["C", "2i", 0.2691, 0.0809, 0.8011], ["C", "2i", 0.3847, 0.2194, 0.2134], ["C", "2i", 0.4166, 0.3544, 0.2708], ["C", "2i", 0.4352, 0.8758, 0.7481], ["H", "2i", 0.0243, 0.0811, 0.4349], ["H", "2i", 0.1426, 0.2539, 0.4359], ["H", "2i", 0.1886, 0.8471, 0.3856], ["H", "2i", 0.1081, 0.377, 0.6808], ["H", "2i", 0.0423, 0.5592, 0.4341], ["H", "2i", 0.0667, 0.0329, 0.7701], ["H", "2i", 0.1431, 0.7837, 0.0821], ["H", "2i", 0.1653, 0.0716, 0.0773], ["H", "2i", 0.3146, 0.6605, 0.2415], ["H", "2i", 0.255, 0.1718, 0.5474], ["H", "2i", 0.3195, 0.7807, 0.5022], ["H", "2i", 0.2367, 0.8203, 0.7196], ["H", "2i", 0.2653, 0.16, 0.8743], ["H", "2i", 0.3574, 0.8394, 0.9857], ["H", "2i", 0.3527, 0.1278, 0.7331], ["H", "2i", 0.3993, 0.3918, 0.929], ["H", "2i", 0.4819, 0.6097, 0.3592], ["H", "2i", 0.4216, 0.6121, 0.6615], ["H", "2i", 0.4929, 0.0841, 0.3259], ["B", "2i", 0.1778, 0.5336, 0.9038], ["O", "2i", 0.2424, 0.4064, 0.8814], ["O", "2i", 0.3167, 0.6322, 0.9911], ["O", "2i", 0.4253, 0.9854, 0.8369]], "relaxed_in": "r²SCAN+rVV10", "starting_structure": "a measured one from the Crystallography Open Database"}, "ground_state": {"method": "r²SCAN+rVV10", "program": "dft", "energy_above_hull_meV_per_atom": 148, "magnetic_order": "none"}, "notes_on_the_results": {"notes": ["By Löwdin's projections, B's p orbital along the axis of Vzz holds 0.51 electrons, and the two across it 0.66 each on average. These counts move charge from anions to cations, so they compare only between sites with like neighbours, and to about 0.03 electron. In our tests an imbalance of under 0.2 electron followed the gradient poorly.", "Where the asymmetry is near 1, Vzz's sign and axis say little.", "The remaining notes are on the crystal's structure and ground state.", "Its volume ends 7% smaller than in the measured structure from which it began. The calculation leaves out thermal and zero-point expansion."]}, "run_times": {"this_property": ["r²SCAN+rVV10 single point with electric field gradients (72 atoms, 84 k-points): 26 s on 16 vCPUs (AMD EPYC).", "r²SCAN+rVV10 single point (72 atoms, 84 k-points): 48 s on 16 vCPUs (AMD EPYC).", "Together these used 20 vCPU-minutes."]}}